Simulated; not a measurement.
{"formula": "Cs2Ag2TiS4", "space_group": "P4_2/mcm", "property": "relaxed structure and ground state", "method": {"name": "vdW-DF3-opt2", "program": "VASP 6.6.1", "in_general": "The crystal is relaxed with density functional theory in VASP, a plane-wave PAW code, using vdW-DF3-opt2, a nonlocal van der Waals functional, with spin. DFT starts from a learned potential's guess (PET-MAD or PET-OMat) where that lies near the starting structure, and from the starting structure too where the guess goes far. A few collinear magnetic orders are tried wherever a moment survives, and the relaxation keeps the starting symmetry unless such an order lowers it. All this is at 0 K, for perfectly ordered crystals, without zero-point energy, spin–orbit coupling or a Hubbard U. VASP gives the energies, forces and stresses, and our own optimiser moves the atoms and the cell, with the stress corrected for the finite cutoff."}, "values": {"volume_Å3_per_atom": 26.99, "density_g_per_cm3": 4.5, "formation_energy_eV_per_atom": -1.086, "band_gap_eV": 1.48, "least_direct_gap_eV": 1.81, "magnetic_order": "none"}, "structure": {"cell": {"a": 5.984, "c": 13.566}, "sites": [["Cs", "4i", 0.2706, 0.2706, 0], ["Ag", "4e", 0, 0.5, 0.25], ["Ti", "2b", 0, 0, 0.25], ["S", "8o", 0.2163, 0.2163, 0.3525]], "relaxed_in": "vdW-DF3-opt2", "starting_structure": "a measured one from the Crystallography Open Database", "before_relaxation": {"space_group": "P4_2/mcm", "cell": {"a": 6.024, "c": 13.566}, "sites": [["Cs", "4i", 0.2714, 0.2714, 0], ["Ag", "4e", 0, 0.5, 0.25], ["Ti", "2b", 0, 0, 0.25], ["S", "8o", 0.2148, 0.2148, 0.3519]]}}, "measured": ["Measured at 153 K: a = 6.024 Å and c = 13.566 Å (Huang and Ibers, Inorganic Chemistry, 2001; COD 4319682). The relaxed volume is 1.3% smaller. In the measured cell, the relaxed fractional coordinates put every atom within 0.02 Å of its measured place."], "notes_on_the_results": {"notes": ["Relaxed Cs₂Ag₂TiS₄: space group P4_2/mcm, 18 atoms in the primitive cell, 26.99 Å³ per atom, 4.50 g/cm³", "Neighbours: Cs has 8 S (4 at 3.55 and 4 at 3.68 Å) [CsS₈ cube]. Ag has 4 S at 2.55 Å and 2 Ti at 2.99 Å [AgS₄ tetrahedron, angles 96 to 119°]. Ti has 4 S at 2.30 Å and 4 Ag at 2.99 Å [TiS₄ tetrahedron]. S has 1 Ti at 2.30 Å, 2 Ag at 2.55 Å and 4 Cs (2 at 3.55 and 2 at 3.68 Å). The shortest Cs–Cs distance is 3.88 Å.", "Formation energy: −1.086 eV per atom, from bcc Cs (space group Im-3m), fcc Ag (space group Fm-3m), ω-Ti (space group P6/mmm; vdW-DF3-opt2 puts this form 12 meV per atom lower than hcp Ti) and orthorhombic S₈ (space group Fddd).", "Magnetism: no moments survive from a start with parallel spins.", "Band gap (vdW-DF3-opt2): 1.48 eV, indirect, from M to Γ. The least direct gap is 1.81 eV, at M."]}, "run_times": {"this_calculation": ["VASP, vdW-DF3-opt2 single point, 2 runs (18 atoms): 94 s (75 k-points) and 1.7 min (18 k-points, spin-polarised, light settings) on 32 vCPUs (AMD EPYC).", "The learned potential PET-OMat, finite-difference Hessian to precondition DFT's relaxation (18 atoms): 9 s on 4 vCPUs (AMD EPYC).", "VASP, vdW-DF3-opt2 relaxation (18 atoms, 18 k-points, 4 steps): 3.3 min on 32 vCPUs (AMD EPYC).", "VASP, vdW-DF3-opt2 single point with band energies (18 atoms, 18 k-points, bands at 41 k-points): 3.0 min on 32 vCPUs (AMD EPYC).", "Together these used 5.1 vCPU-hours."]}}